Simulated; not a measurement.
{"formula": "Ba3P2Se8", "space_group": "P-3m1", "property": "relaxed structure and formation energy", "method": {"name": "r²SCAN+rVV10", "program": "dft", "known_error": "On compounds with a large volume per atom in our tests, it missed measured formation enthalpies by 0.06 eV per atom and volumes by 1.7% on average. Its competing phases and elements may have used one too. Put on one zero, their energies agreed within 0.13 meV per atom in nine of ten, but about one magnetic run in fifty ended in another state."}, "notes": ["A learned potential took the relaxation's first steps, and DFT finished it. No distortion of lower symmetry was looked for, except any that an order of spins or orbitals brings, so the crystal may be unstable against one.", "The hull is built from a list of measured and predicted phases of these elements, in the same method. Most of those were relaxed by a learned potential and then loosely by DFT, which in a few left the potential's cell as it was.", "A label such as Ba1 counts that element's sites, in the structure's order.", "The formation energy is relative to bcc Ba, black P (measured enthalpies usually start from red P or else from white P, which lies higher) and trigonal Se."], "caution": "Some of these results are doubtful; see the notes after them.", "structure": {"cell": {"a": 6.94, "c": 9.024}, "sites": [["Ba", "1a", 0, 0, 0], ["Ba", "2d", "1/3", "2/3", 0.3751], ["P", "2d", "1/3", "2/3", 0.7847], ["Se", "2d", "1/3", "2/3", 0.0243], ["Se", "6i", 0.1648, 0.8352, 0.6893]], "relaxed_in": "r²SCAN+rVV10", "before_relaxation": {"source": "a guess, made by putting other elements into another crystal's structure, and relaxing or resizing it with learned potentials", "space_group": "P-3m1", "cell": {"a": 7.005, "c": 9.073}, "sites": [["Ba", "1a", 0, 0, 0], ["Ba", "2d", "1/3", "2/3", 0.3757], ["P", "2d", "1/3", "2/3", 0.7867], ["Se", "2d", "1/3", "2/3", 0.0253], ["Se", "6i", 0.1662, 0.8338, 0.6909]]}}, "values": {"formation_energy_eV_per_atom": -1.285, "energy_above_hull_meV_per_atom": 29, "cohesive_energy_eV_per_atom": 4.01, "band_gap_eV": 0.94, "gap_is_direct": false, "least_direct_gap_eV": 0.95, "density_g_per_cm3": 4.88, "volume_Å3_per_atom": 28.96, "magnetic_order": "none", "dimensions_of_bonding": 3, "is_polar": false, "nearest_neighbours_Å": {"P–Se": 2.16, "Ba–Se": 3.17}, "neighbours": {"Ba1": "12 Se (6 at 3.43 and 6 at 4.01 Å) [distorted BaSe₁₂ icosahedron]", "Ba2": "10 Se (1 at 3.17, 3 at 3.48 and 6 at 3.52 Å)", "P": "4 Se (1 at 2.16 and 3 at 2.20 Å)", "Se1": "1 P at 2.16 Å and 4 Ba (1 at 3.17 and 3 at 4.01 Å)", "Se2": "1 P at 2.20 Å and 4 Ba (1 at 3.43, 1 at 3.48 and 2 at 3.52 Å)"}, "shortest_distances_of_other_pairs_Å": {"Ba–P": 3.7}, "lowest_mixture_of_other_formulas": [{"formula": "Ba2P2Se6", "space_group": "P2_1/c", "share_of_atoms": 0.769, "formation_energy_eV_per_atom": -1.215, "structure_is_from": "the Materials Project"}, {"formula": "BaSe3", "space_group": "P-42_1m", "share_of_atoms": 0.154, "formation_energy_eV_per_atom": -1.266, "structure_is_from": "the Materials Project"}, {"formula": "BaSe", "space_group": "Fm-3m", "share_of_atoms": 0.077, "formation_energy_eV_per_atom": -2.395, "structure_is_from": "the Materials Project"}], "energy_above_that_mixture_meV_per_atom": 29}, "notes_on_the_results": {"notes": ["Through its 12 Se, Ba1 shares faces with 6 Ba, edges with 6 Ba and 6 P, and corners with 6 Ba. Through its 10 Se, Ba2 shares faces with 6 Ba and 1 P, edges with 3 P, and corners with 9 Ba and 1 P. Through its 4 Se, P shares a face with 1 Ba, edges with 6 Ba, and a corner with 1 Ba.", "Another structure of this formula, one from the Materials Project in space group P2_1/c, lies 22 meV per atom below the crystal. That structure has a formation energy of −1.307 eV per atom and 29.3 Å³ per atom, and is listed with 52 atoms in its primitive cell. On its own mesh of k-points, that structure's gap is 1.5 eV in r²SCAN+rVV10. The Materials Project or the COD lists a sample in that space group.", "The relaxed crystal is itself among the listed phases, one built by analogy with a form of Ba₃P₂S₈.", "No moments survive from a start with parallel spins.", "The band gap is indirect, from Γ to A. The least direct gap lies at A.", "At its size, the gap in r²SCAN+rVV10 is typically 20 to 40% too narrow, by our tests, and can be under half the real one."]}, "run_times": {"relaxation_and_ground_state": ["The learned potential PET-MAD, first guess at the structure, which DFT may not use (13 atoms): 14 s on 4 vCPUs (AMD EPYC).", "r²SCAN+rVV10 single point, 2 runs (13 atoms): 18 s (108 k-points) and 19 s (36 k-points, spin-polarised) on 4 vCPUs (AMD EPYC).", "r²SCAN+rVV10 relaxation (13 atoms, 36 k-points, 5 steps): 9 s on 16 vCPUs (AMD EPYC).", "r²SCAN+rVV10 single point with band energies (13 atoms, 72 k-points, bands at 60 k-points): 17 s on 16 vCPUs (Intel Xeon).", "r²SCAN+rVV10 single point with band energies (13 atoms, 72 k-points, bands at 8 k-points): 20 s on 4 vCPUs (AMD EPYC).", "Together these used 12 vCPU-minutes."]}}